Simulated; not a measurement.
{"material": "amorphous SiO₂/largely crystalline HfO₂ with an oxide layer of 50% Ge and 50% La, at 3.6×10¹⁴ cations/cm²", "family": "thinner and thicker dipole layers between amorphous silica and largely crystalline hafnia", "design": {"dopant": "La", "codopant": "Ge", "share": 50, "cations": 4}, "added_cations_1e14_per_cm2": {"Ge": 1.81, "La": 1.81}, "method": "Learned potentials made this structure. NEP89 quenched the two films, and PET-MAD relaxed them, and then, with every mass set to 25 u, melted the middle of the stack at 5000 K, held it at 3200 K for 4.5 ps, cooled it to 1400 K in 9 ps and then to 100 K, and relaxed it. r²SCAN at 500 eV (PAW, Γ point, dipole correction) then relaxed it for up to 12 steps, towards 0.12 eV/Å. Atoms tagged 0 stayed where the potentials put them, and those tagged 2 moved as one body. The undoped stacks' and crystalline oxides' values were calculated beforehand in the DFT code, with the same PAW files. A threshold shift is the vacuum step of a blank, which is the same stack with a layer of HfO₂, less this stack's. The blank's layer has as many cations as this one. What HSE06 adds to the blank is taken from a blank with eight. No cell was tested for whether bonds still join the silica to the hafnia.", "check_against_measurements": "At this dose the method failed its check. With La, Al and Y, mean shifts from the blank were 0.165 V off, where predicting no shift gives 0.166, though the three came out in the measured order. From the stack with no layer, which wasn't the check's zero, they were 0.05 V off. The measured values were interpolated or scaled from other doses, and the other elements and quantities are unchecked at this one. No measured shift was compared for Ge. Measured with La alone, in other stacks: −55 mV for each 10¹⁴/cm² (Suarez-Segovia et al., IEEE Electron Device Letters), and −0.35 V from a cap of unknown dose (Sato et al., VLSI Symposium 2008).", "limits": "There is no silicon channel, gate metal or fixed charge, and the layer was put at the interface by hand. The potentials have no explicit long-range electrostatics. PET-MAD's energies favour large dipoles more than r²SCAN's do, so it probably exaggerates differences between layers. The slab's free faces can set its gap. The melt's height is fixed by an assumed volume for each oxide, which the added thickness mostly repeats.", "note": "This is one small glass. Its step scatters from glass to glass by 0.6 to 1.2 V, depending on the layer, so only the mean of many is a prediction. A state's shares are as the DFT code divides it among the atoms, and another division would give other shares.", "zero_of_the_shifts": "The blank only adds HfO₂ to HfO₂, which should shift nothing, yet its vacuum step lies 0.21 ± 0.05 V from that of the stack with no layer, for an unknown cause. So the zero of these shifts is unsure by about that much, and those from the blank were mostly more negative than the measured ones.", "threshold_shift_of_all_cells_V": {"mean": -0.225, "standard_error": 0.069, "cells": 127, "mean_from_the_stack_with_no_layer": -0.007}, "r2SCAN": {"vacuum_step_hafnia_less_silica_eV": -0.802, "slab_gap_eV": 3.918, "highest_filled_state_shares": {"Si": 0.0, "O": 0.94, "Hf": 0.06, "Ge": 0.0, "La": 0.0}, "lowest_empty_state_shares": {"Si": 0.05, "O": 0.58, "Hf": 0.1, "Ge": 0.21, "La": 0.07}, "threshold_shift_V": -0.941, "largest_force_left_eV_per_angstrom": 0.115, "dopants": {"Ge": {"effective_coordination_number": 3.96, "oxygen_bond_angstrom": 1.756, "share_of_its_oxygens_on_Si": 0.29, "share_of_its_oxygens_on_Hf": 0.57}, "La": {"effective_coordination_number": 5.25, "oxygen_bond_angstrom": 2.374, "share_of_its_oxygens_on_Si": 0.17, "share_of_its_oxygens_on_Hf": 0.83}}, "Si_O_Si_bridges": 45, "oxygens_on_one_Si": 6, "O_O_bonds": 0}, "structure_from_the_learned_potentials": {"cell_angstrom": [10.5, 10.5, 28.0], "elements": "Si O O O O O O Si O Si O O Si O Si Si O O O O O O O Si O Si Si Si O Si O O Si O Si O O O Si Si O O O O O O Si Si O O O O O O Si Si O O O O O Si Si O O O O Si O Si O Si O Hf Hf O Hf Hf Hf O O Hf Hf O O Hf Hf O Hf O O O O O O O Hf O Hf Hf O O O Hf O O O O O O Hf O O Hf O O O Hf O O O Hf O O O Hf O Hf O O O O O O O Hf Hf O Hf Hf O O O O O Ge O Ge O O O La O O La", "tags": "00010101010100010110011010101001110000010110100111100011001011001011111012222121222122121121212221111221221122111111122222211221112121211221211111111111111", "positions_angstrom": [[4.192, 7.309, 6.352], [10.113, 2.678, 7.028], [5.676, 0.878, 5.23], [3.992, 4.938, 12.273], [7.445, 2.252, 6.736], [4.16, 7.65, 12.21], [2.158, 2.069, 6.507], [4.349, 9.07, 11.431], [2.629, 6.923, 6.124], [1.367, 3.322, 14.194], [1.363, 6.406, 8.453], [2.349, 6.648, 10.81], [7.486, 5.762, 8.686], [6.693, 7.176, 8.573], [5.198, 10.013, 6.049], [8.178, 0.352, 9.839], [8.448, 8.192, 6.486], [7.598, 5.661, 10.351], [8.71, 7.822, 11.655], [10.499, 6.681, 6.085], [5.989, 3.708, 5.362], [3.016, 3.067, 10.772], [0.112, 8.003, 9.946], [3.377, 1.341, 7.302], [0.582, 9.264, 12.074], [1.363, 6.176, 6.825], [1.645, 10.464, 11.88], [5.959, 2.256, 6.112], [2.962, 9.814, 11.171], [1.162, 3.162, 7.188], [6.44, 9.789, 7.07], [8.791, 5.355, 12.651], [0.955, 6.607, 9.996], [9.177, 10.311, 10.967], [8.837, 1.728, 7.333], [5.156, 6.067, 5.993], [8.263, 9.516, 8.889], [6.666, 4.734, 7.732], [5.213, 7.354, 9.19], [10.42, 5.23, 12.5], [4.788, 8.552, 5.446], [4.992, 2.301, 12.134], [4.779, 6.109, 10.109], [4.737, 2.256, 7.212], [6.782, 0.849, 10.553], [1.644, 3.34, 8.744], [6.424, 5.077, 6.138], [6.036, 1.057, 11.97], [7.006, 1.276, 13.213], [1.94, 0.394, 13.41], [0.381, 3.713, 12.951], [8.926, 6.031, 8.003], [8.643, 1.626, 8.94], [3.774, 10.405, 6.718], [3.72, 3.333, 12.184], [7.905, 6.416, 11.812], [4.245, 7.67, 7.95], [7.83, 5.786, 5.638], [5.177, 8.718, 10.095], [1.404, 4.589, 6.502], [0.663, 6.292, 13.44], [9.854, 8.829, 11.13], [8.938, 6.659, 6.492], [8.978, 0.225, 6.72], [9.5, 0.226, 13.915], [2.813, 1.052, 8.8], [0.151, 5.48, 10.873], [2.118, 2.144, 9.806], [1.249, 1.202, 10.845], [3.788, 6.28, 11.393], [5.212, 10.159, 12.318], [8.029, 9.513, 7.278], [7.804, 1.525, 15.825], [9.762, 1.344, 22.343], [4.514, 9.178, 21.242], [1.015, 7.739, 22.767], [6.263, 1.343, 22.344], [0.484, 10.447, 15.09], [9.762, 6.594, 22.342], [4.459, 9.289, 19.123], [2.764, 8.061, 20.95], [8.012, 9.181, 21.245], [2.763, 6.591, 22.339], [4.531, 4.242, 19.175], [1.01, 5.298, 22.709], [1.013, 3.927, 21.241], [9.879, 5.612, 18.557], [8.008, 5.3, 22.716], [2.895, 0.068, 18.576], [10.1, 6.728, 16.622], [8.014, 2.493, 22.769], [9.828, 9.942, 16.704], [6.263, 2.813, 20.954], [1.082, 6.646, 18.829], [8.014, 7.742, 22.77], [4.512, 7.739, 22.768], [8.011, 3.93, 21.244], [4.746, 1.307, 18.609], [1.124, 6.722, 15.401], [8.168, 2.833, 17.389], [8.087, 9.329, 19.043], [2.763, 2.811, 20.948], [4.511, 2.49, 22.768], [6.246, 10.457, 18.679], [8.008, 0.051, 22.718], [9.751, 0.092, 20.758], [4.644, 2.143, 15.718], [6.301, 3.825, 17.265], [1.015, 2.489, 22.767], [2.758, 0.087, 20.757], [2.833, 5.763, 18.581], [7.973, 6.515, 18.4], [4.784, 6.653, 18.237], [1.032, 3.239, 17.154], [6.262, 6.988, 15.728], [2.865, 4.287, 17.247], [7.376, 9.218, 14.494], [1.013, 9.177, 21.241], [9.762, 8.065, 20.954], [6.258, 0.09, 20.758], [1.01, 0.048, 22.711], [4.513, 3.928, 21.241], [2.759, 5.336, 20.756], [1.03, 9.842, 19.04], [7.768, 1.303, 18.607], [6.263, 6.591, 22.343], [6.257, 5.34, 20.756], [6.342, 5.314, 18.666], [1.31, 4.497, 15.31], [0.939, 4.122, 19.028], [4.513, 0.048, 22.714], [9.647, 4.212, 17.034], [6.264, 8.064, 20.954], [6.102, 9.385, 17.026], [9.75, 5.34, 20.757], [4.354, 2.911, 17.474], [9.685, 0.153, 18.619], [9.762, 2.815, 20.954], [2.763, 1.342, 22.341], [4.497, 8.078, 16.741], [4.512, 5.297, 22.712], [1.124, 8.639, 14.943], [8.062, 4.073, 19.143], [2.415, 1.807, 17.701], [6.637, 6.88, 12.78], [6.187, 7.863, 14.204], [3.263, 9.769, 16.728], [7.886, 0.466, 14.472], [10.109, 1.893, 17.802], [2.837, 2.992, 13.505], [4.634, 8.579, 14.646], [3.967, 0.426, 14.697], [2.783, 6.901, 16.604], [1.02, 2.057, 15.217], [8.204, 8.118, 16.753]]}, "structure_after_r2SCAN": {"cell_angstrom": [10.5, 10.5, 28.0], "elements": "Si O O O O O O Si O Si O O Si O Si Si O O O O O O O Si O Si Si Si O Si O O Si O Si O O O Si Si O O O O O O Si Si O O O O O O Si Si O O O O O Si Si O O O O Si O Si O Si O Hf Hf O Hf Hf Hf O O Hf Hf O O Hf Hf O Hf O O O O O O O Hf O Hf Hf O O O Hf O O O O O O Hf O O Hf O O O Hf O O O Hf O O O Hf O Hf O O O O O O O Hf Hf O Hf Hf O O O O O Ge O Ge O O O La O O La", "tags": "00010101010100010110011010101001110000010110100111100011001011001011111012222121222122121121212221111221221122111111122222211221112121211221211111111111111", "positions_angstrom": [[4.192, 7.309, 6.352], [10.113, 2.678, 7.028], [5.676, 0.878, 5.23], [4.051, 4.957, 12.246], [7.445, 2.252, 6.736], [4.232, 7.688, 12.195], [2.158, 2.069, 6.507], [4.406, 9.094, 11.385], [2.629, 6.923, 6.124], [1.652, 3.282, 14.071], [1.363, 6.406, 8.453], [2.439, 6.71, 10.774], [7.486, 5.762, 8.686], [6.693, 7.176, 8.573], [5.198, 10.013, 6.049], [8.233, 0.337, 9.838], [8.448, 8.192, 6.486], [7.696, 5.617, 10.326], [8.84, 7.796, 11.634], [10.499, 6.681, 6.085], [5.989, 3.708, 5.362], [3.222, 3.049, 10.667], [0.185, 8.031, 9.908], [3.377, 1.341, 7.302], [0.71, 9.259, 12.025], [1.363, 6.176, 6.825], [1.779, 10.454, 11.794], [5.959, 2.256, 6.112], [3.026, 9.79, 10.99], [1.162, 3.162, 7.188], [6.44, 9.789, 7.07], [8.989, 5.366, 12.657], [1.031, 6.644, 9.996], [9.273, 10.314, 10.936], [8.837, 1.728, 7.333], [5.156, 6.067, 5.993], [8.263, 9.516, 8.889], [6.666, 4.734, 7.732], [5.213, 7.354, 9.19], [10.617, 5.243, 12.499], [4.788, 8.552, 5.446], [5.28, 2.422, 12.038], [4.826, 6.098, 10.101], [4.737, 2.256, 7.212], [6.847, 0.8, 10.545], [1.644, 3.34, 8.744], [6.424, 5.077, 6.138], [6.152, 1.058, 11.969], [7.158, 1.114, 13.201], [2.207, 0.322, 13.294], [0.595, 3.719, 12.91], [8.926, 6.031, 8.003], [8.643, 1.626, 8.94], [3.774, 10.405, 6.718], [3.932, 3.335, 12.08], [8.068, 6.362, 11.764], [4.245, 7.67, 7.95], [7.83, 5.786, 5.638], [5.254, 8.72, 10.074], [1.404, 4.589, 6.502], [0.92, 6.287, 13.408], [9.952, 8.84, 11.113], [8.938, 6.659, 6.492], [8.978, 0.225, 6.72], [9.782, 0.153, 13.74], [2.813, 1.052, 8.8], [0.275, 5.494, 10.866], [2.185, 2.174, 9.801], [1.336, 1.256, 10.866], [3.855, 6.312, 11.394], [5.205, 10.226, 12.276], [8.029, 9.513, 7.278], [8.26, 1.338, 15.734], [10.418, 1.098, 22.169], [5.171, 8.931, 21.068], [1.672, 7.492, 22.593], [6.92, 1.096, 22.17], [0.771, 10.392, 14.911], [10.418, 6.347, 22.168], [5.098, 9.079, 18.931], [3.42, 7.815, 20.776], [8.668, 8.934, 21.071], [3.42, 6.344, 22.165], [5.168, 3.98, 18.994], [1.666, 5.052, 22.535], [1.67, 3.681, 21.067], [10.485, 5.42, 18.417], [8.664, 5.054, 22.542], [3.518, -0.079, 18.433], [10.716, 6.599, 16.544], [8.671, 2.246, 22.595], [10.246, 9.768, 16.54], [6.92, 2.567, 20.78], [1.7, 6.411, 18.718], [8.671, 7.496, 22.596], [5.169, 7.493, 22.594], [8.668, 3.684, 21.07], [5.374, 1.121, 18.388], [1.687, 6.693, 15.3], [8.795, 2.632, 17.248], [8.704, 9.114, 18.872], [3.42, 2.564, 20.774], [5.168, 2.243, 22.594], [6.892, 10.287, 18.511], [8.665, -0.195, 22.544], [10.408, -0.155, 20.584], [5.195, 1.948, 15.458], [6.934, 3.628, 17.076], [1.672, 2.243, 22.593], [3.415, -0.16, 20.583], [3.438, 5.514, 18.43], [8.573, 6.296, 18.253], [5.384, 6.42, 18.166], [1.647, 3.067, 16.99], [6.73, 6.802, 15.642], [3.501, 4.082, 17.04], [7.799, 9.037, 14.307], [1.67, 8.931, 21.067], [10.418, 7.819, 20.78], [6.915, -0.156, 20.584], [1.666, -0.198, 22.537], [5.17, 3.682, 21.067], [3.416, 5.09, 20.582], [1.661, 9.668, 18.859], [8.422, 1.116, 18.491], [6.92, 6.344, 22.169], [6.914, 5.093, 20.582], [6.95, 5.083, 18.509], [1.821, 4.438, 15.185], [1.607, 3.903, 18.859], [5.17, -0.198, 22.539], [10.26, 4.03, 16.896], [6.921, 7.817, 20.78], [6.718, 9.217, 16.87], [10.407, 5.094, 20.583], [4.999, 2.717, 17.221], [10.3, -0.055, 18.459], [10.419, 2.568, 20.78], [3.42, 1.095, 22.167], [5.066, 7.905, 16.754], [5.169, 5.051, 22.538], [1.651, 8.638, 14.886], [8.686, 3.855, 18.978], [3.045, 1.574, 17.364], [6.763, 6.78, 12.677], [6.558, 7.729, 14.154], [3.813, 9.525, 16.689], [8.175, 0.31, 14.358], [10.749, 1.684, 17.638], [3.068, 2.872, 13.356], [5.052, 8.456, 14.628], [4.19, 0.228, 14.704], [3.354, 6.732, 16.523], [1.293, 1.995, 15.053], [8.74, 7.898, 16.608]]}, "run_times": ["melt and quench of 2 cells with the learned potential PET-MAD, 64 runs (155 atoms): 2,180 to 5,433 s each on 4 vCPUs (AMD EPYC, Intel Xeon).", "r²SCAN relaxation, 128 runs (155 atoms): 104 to 811 s each on 16 vCPUs (AMD EPYC, Intel Xeon).", "HSE06 single point, 4 runs (155 atoms): 494 to 588 s each on 16 vCPUs (AMD EPYC)."]}